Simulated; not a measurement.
{"formula": "CaCuCrTe3", "space_group": "P2_1/m", "property": "band gap and magnetic moments under pressure", "method": {"name": "r²SCAN+rVV10, from cells of slightly less and more volume with the shape and atoms relaxed, at 0 K", "program": "dft", "known_error": "In our tests of r²SCAN on nine mostly stiff crystals without moments, the gap's dE/d ln V was on average 1.0 eV from the measured one and its dE/dP 7 meV per GPa, though a soft crystal's error per GPa can be many times that, and those tests say nothing of a magnet's slopes."}, "notes": ["The remaining notes are on the crystal's structure and ground state.", "r²SCAN+rVV10 can choose the wrong magnetic order, or give one to a crystal that really has none."], "caution": "Some of these results are doubtful; see the notes after them.", "values": {"gap_slope_with_pressure_meV_per_GPa": 43.2, "gap_slope_with_log_volume_eV": -1.96, "least_direct_gap_slope_with_log_volume_eV": 0.18, "log_moment_slope_with_log_volume": 0.47, "hydrostatic_bulk_modulus_GPa": 45.4}, "structure": {"cell": {"a": 8.118, "b": 4.096, "c": 9.228, "beta": 102.27}, "sites": [["Ca", "2e", 0.1818, 0.25, 0.2639], ["Cu", "2e", 0.0669, 0.25, 0.5747], ["Cr", "2e", 0.6646, 0.25, 0.1582], ["Te", "2e", 0.1134, 0.25, 0.8689], ["Te", "2e", 0.567, 0.25, 0.8546], ["Te", "2e", 0.7389, 0.25, 0.4662]], "relaxed_in": "r²SCAN+rVV10", "starting_structure": "a calculated one from the Open Quantum Materials Database"}, "ground_state": {"method": "r²SCAN+rVV10", "program": "dft", "energy_above_hull_meV_per_atom": 75, "band_gap_eV": 0.09, "band_gap_with_spin_orbit_eV": 0.0, "magnetic_order": "antiferromagnetic"}, "notes_on_the_results": {"notes": ["With 1% less and more volume (steps of 0.01 in ln V), and the shape and atoms relaxed, in the same magnetic order, the pressure changes by +0.46 and −0.44 GPa, which is a bulk modulus of 45.4 GPa. Each 1% of volume changes a by 0.60%, b by 0.21% and c by 0.22%, and the angles too.", "The r²SCAN+rVV10 gap changes by +20 meV when squeezed and by −19 meV when stretched, so dE/d ln V is −1.96 eV and dE/dP is 43.2 meV per GPa.", "The least direct gap changes by −3 meV when squeezed and by +1 meV when stretched, so its dE/d ln V is 0.18 eV and its dE/dP is −3.9 meV per GPa. The two sides differ, so that slope is rough.", "The integral of the spin density's size, which is 0.67 μB per atom, changes by −0.46% when squeezed and by +0.47% when stretched, so d ln m/d ln V is 0.47.", "A slope of under 1 eV in the volume is within the method's error, so even its sign is unsure.", "Spin–orbit coupling closes the gap in r²SCAN+rVV10, so these values, which leave it out, may be far off.", "The remaining notes are on the crystal's structure and ground state.", "Calculated moments can open a gap as narrow as this crystal's in one that is really a metal, as r²SCAN's do in TaSe₂, though a real gap may also be wider."]}, "run_times": {"this_property": ["r²SCAN+rVV10 relaxation in a fixed cell, 7 runs (24 atoms, 80 k-points, spin-polarised): from 48 s to 1.7 min (both of those: 5 steps) on 16 vCPUs, summing to 8.9 min.", "r²SCAN+rVV10 single point with band energies, 3 runs (24 atoms, 80 k-points, bands at 85 k-points, spin-polarised): 61 s to 1.8 min each on 16 vCPUs, summing to 4.4 min.", "Together these used 3.6 vCPU-hours."]}}